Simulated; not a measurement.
{"formula": "CsTlTe", "space_group": "C2/m", "property": "electric field gradients and quadrupole couplings", "method": {"name": "r²SCAN+rVV10", "program": "dft", "known_error": "In our tests on 74 crystals, 83 quadrupole couplings of various elements lay typically 10% from the measured ones, and within 25% four times in five, though small ones can be far off."}, "notes": ["The gradients are for atoms at rest. Vzz is the tensor's principal value of largest size. A coupling is the size of eQVzz/h, for the isotope's tabulated quadrupole moment Q (Stone, IAEA, INDC(NDS)-0833, 2021).", "Spin–orbit coupling is left out, which can move the gradients at and beside Tl and Te. In our tests it moved some heavy elements' by next to nothing, and Bi's in Bi₂Se₃ by over half.", "We haven't compared a gradient at Tl with measurement, so the known error doesn't cover it.", "The remaining notes are on the crystal's structure and ground state.", "The gap in r²SCAN+rVV10 is typically 20 to 30% too narrow, by our tests.", "With spin–orbit coupling a gap in r²SCAN+rVV10 is usually too narrow, so it needn't be nearer the real one than the gap without."], "caution": "Some of these results are doubtful; see the notes after them.", "values": {"sites": {"Cs": {"Vzz_1e21_V_per_m2": -6.0, "asymmetry": 0.11, "Vzz_axis": "along a (towards a neighbouring Te)", "isotope": "133Cs", "quadrupole_coupling_size_MHz": 0.498, "highest_NQR_line_MHz": 0.106}, "Tl": {"Vzz_1e21_V_per_m2": -2.96, "asymmetry": 0.9}, "Te": {"Vzz_1e21_V_per_m2": -10.5, "asymmetry": 0.1}}}, "structure": {"cell": {"a": 13.519, "b": 5.003, "c": 8.561, "beta": 106.78}, "sites": [["Cs", "4i", 0.1056, 0, 0.2939], ["Tl", "4i", 0.3786, 0, 0.0756], ["Te", "4i", 0.1924, 0, 0.7534]], "relaxed_in": "r²SCAN+rVV10", "starting_structure": "a calculated one, made by putting other elements into a structure from the Materials Project or the Crystallography Open Database and relaxing it with the learned potential PET-OMat"}, "ground_state": {"method": "r²SCAN+rVV10", "program": "dft", "energy_above_hull_meV_per_atom": 52, "magnetic_order": "none"}, "notes_on_the_results": {"notes": ["Where the asymmetry is near 1, Vzz's sign and axis say little.", "The remaining notes are on the crystal's structure and ground state.", "The crystal lies 52 meV per atom above another structure of this formula, one from our own calculations in space group C2/m too but 13% smaller in volume."]}, "run_times": {"this_property": ["r²SCAN+rVV10 single point with electric field gradients (6 atoms, 160 k-points): 17 s on 4 vCPUs (AMD EPYC)."]}}